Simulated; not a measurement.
{"formula": "Zn2TeSe", "space_group": "I-42d", "property": "dielectric response", "method": {"name": "r²SCAN perturbation theory for the field, and r²SCAN+rVV10 finite displacements for the vibrations, at 0 K", "program": "dft", "known_error": "In our tests against measurements, in r²SCAN, electronic permittivities of main-group and closed-shell compounds were typically 4% too high (65 crystals), and static ones under 20 were 4% off (85, mostly measured at room temperature)."}, "notes": ["The indices and the reflectance, at normal incidence, hold well below the gap and above the vibrations, and the polarisability is by Clausius and Mossotti's relation. A single permittivity is a mean over directions, and the single index and the reflectance follow from the mean electronic permittivity. The principal indices are listed lowest first, and the birefringence is their spread.", "Tensors have x along a and y in the plane of a and b, and a Born tensor is that of the atom at its site's listed position, with a row for each direction of the field.", "The listed frequencies are harmonic, at Γ and transverse, with each degenerate set given once. Stability away from Γ wasn't calculated.", "The static permittivity is for a cell that keeps its shape, so it leaves out any part from a piezoelectric strain.", "The values leave out spin–orbit coupling.", "The remaining notes are on the crystal's structure and ground state.", "The gap in r²SCAN+rVV10 is typically 20 to 30% too narrow, by our tests.", "With spin–orbit coupling a gap in r²SCAN+rVV10 is usually too narrow, so it needn't be nearer the real one than the gap without."], "caution": "The crystal's structure or ground state is in some doubt; see the notes after the results.", "values": {"static_permittivity": 9.99, "electronic_permittivity": 7.2, "ionic_permittivity": 2.79, "refractive_index": 2.68, "principal_refractive_indices": [2.679, 2.679, 2.691], "birefringence": 0.012, "reflectance_below_the_gap": 0.209, "electronic_polarisability_Å3_per_formula_unit": 16.2, "static_permittivity_tensor": [[9.97, 0, 0], [0, 9.97, 0], [0, 0, 10.0]], "electronic_permittivity_tensor": [[7.18, 0, 0], [0, 7.18, 0], [0, 0, 7.24]], "born_charges_e": [{"site": "Zn", "mean": 2.03, "tensor": [[2.04, 0, 0], [0, 2.04, -0.05], [0, 0.01, 2.03]]}, {"site": "Te", "mean": -1.8, "tensor": [[-1.84, 0.03, 0], [-0.03, -1.84, 0], [0, 0, -1.71]]}, {"site": "Se", "mean": -2.27, "tensor": [[-2.24, -0.06, 0], [0.06, -2.24, 0], [0, 0, -2.34]]}], "infrared_active_frequencies_cm-1": [62, 77, 84, 155, 182, 184, 197, 209, 215], "permittivity_that_each_adds": [0.0, 0.0, 0.0, 0.04, 0.46, 0.59, 0.91, 0.46, 0.31], "other_optical_frequencies_cm-1": [84, 167, 172, 172, 193, 201], "highest_polar_longitudinal_frequency_cm-1": 235}, "structure": {"cell": {"a": 5.86, "c": 11.714}, "sites": [["Zn", "8d", 0.2739, 0.25, 0.125], ["Te", "4a", 0, 0, 0], ["Se", "4b", 0, 0, 0.5]], "relaxed_in": "r²SCAN+rVV10", "starting_structure": "a calculated one from the Alexandria database"}, "ground_state": {"method": "r²SCAN+rVV10", "program": "dft", "energy_above_hull_meV_per_atom": 14, "magnetic_order": "none"}, "notes_on_the_results": {"notes": ["Of the 2.79 that the ions add to the mean permittivity, 0.91 comes from the vibration at 197 cm⁻¹ (kinetic energy 46% Zn and 46% Se), 0.59 from that at 184 cm⁻¹ (53% Zn and 46% Te) and 0.46 from that at 209 cm⁻¹ (54% Se and 45% Zn). The lowest vibration that adds 0.1 or more is at 182 cm⁻¹ (63% Zn and 37% Te), and adds 0.46. The polar vibrations' mean frequency, weighted by what each adds and taken over inverse squares, is 195 cm⁻¹.", "The lowest optical vibration's kinetic energy is 52% Zn, 35% Te and 13% Se, and the highest one's 60% Se and 38% Zn.", "The remaining notes are on the crystal's structure and ground state.", "Learned potentials relaxed some other structures of this formula and put them higher, and DFT didn't calculate them, so one may still be lower."]}, "run_times": {"this_property": ["r²SCAN+rVV10 finite-difference Γ-point phonons with their ground state (8 atoms, 75 k-points): 2.0 min on 16 vCPUs (Intel Xeon).", "r²SCAN DFPT permittivity and Born charges with their ground state (8 atoms, 75 k-points, 672-point k-mesh for the field's response in a reduced basis): 3.9 min on 16 vCPUs (Intel Xeon).", "Together these used 94 vCPU-minutes."]}}